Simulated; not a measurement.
{"formula": "AgSbF6", "space_group": "P4_2/mcm", "property": "orbital make-up of the electronic states", "method": {"name": "r²SCAN, with Löwdin's projections of the states", "program": "our DFT code", "known_error": "In our tests on 61 crystals, our DFT code and VASP agreed within 0.05 eV on a centre and 1 point on a share nine times in ten, but another choice of orbitals often changes a share by 10 to 60% of itself, and typically moves a centre by 0.1 eV, or by 0.3 for an early metal's d and 0.7 for a metal's p."}, "notes": ["Our DFT code projects the states on free atoms' orbitals, made orthogonal by Löwdin's method, and our own script averages over energy, so counts and shares are approximate.", "A shell's centre is the mean energy of the middle 80% of its filled states, over all its element's atoms, and its marks are the means around their 10% and 90% points. Its count includes its share of the bonds, so a formally empty shell has one too.", "What a shell has below the lowest energy that is counted, as in the 2s bands of N, O and F, is left out, so its count can be short.", "Energies are from the valence-band top, and states are counted down to −12 eV, or −17 for Sb 5s. A shell may have gaps between its marks, so its centre is a mean and needn't be a level. Weight in a distant band can pull a mark far out, and the centre too.", "The shares of the highest filled and the lowest empty state are means over any states that are degenerate with them. Those within 0.3 eV can differ, since a flatter band nearby can outweigh that state.", "These states are calculated without spin–orbit coupling, which would split Sb 5p.", "The remaining notes are on the crystal's structure and ground state.", "r²SCAN puts Cu's and Ag's filled d levels too high, so such a compound's gap is typically 1 to 2 eV too narrow, and can close."], "caution": "Some of these results are doubtful; see the notes after them.", "values": {"filled_shells": {"Ag 4d": {"electrons_per_atom": 9.9, "centre_eV": -0.39, "lower_mark_eV": -1.3, "upper_mark_eV": -0.2}, "Sb 5s": {"electrons_per_atom": 0.6, "centre_eV": -9.32, "lower_mark_eV": -9.4, "upper_mark_eV": -8.4}, "Sb 5p": {"electrons_per_atom": 0.8, "centre_eV": -6.16, "lower_mark_eV": -6.5, "upper_mark_eV": -4.4}, "F 2p": {"electrons_per_atom": 5.6, "centre_eV": -4.05, "lower_mark_eV": -6.5, "upper_mark_eV": -2.9}}, "shares_within_0.3_eV_of_the_valence_band_top_percent": {"Ag 4d": 91, "F 2p": 8, "the rest": 1}, "shares_within_0.3_eV_of_the_conduction_band_bottom_percent": {"Sb 5s": 29, "F 2p": 16, "the rest": 55}, "shares_of_the_highest_filled_state_percent": {"Ag 4d": 88, "F 2p": 11, "the rest": 1}, "shares_of_the_lowest_empty_state_percent": {"Sb 5s": 28, "F 2p": 14, "the rest": 59}}, "structure": {"cell": {"a": 4.993, "c": 9.352}, "sites": [["Ag", "2b", 0, 0, 0.25], ["Sb", "2c", 0.5, 0.5, 0], ["F", "4i", 0.2308, 0.2308, 0], ["F", "8o", 0.3083, 0.3083, 0.3579]], "relaxed_in": "r²SCAN", "starting_structure": "a calculated one from the Open Quantum Materials Database"}, "ground_state": {"method": "r²SCAN", "program": "our DFT code", "energy_above_hull_meV_per_atom": 0, "magnetic_order": "none"}, "notes_on_the_results": {"notes": ["The rest of the states lies in shells that aren't named, such as most elements' outer s, or in no orbital, as between the atoms. At the conduction-band bottom it is so large that the named shells are a poor description. Most metals' empty p shells aren't projected on, so their neighbours' counts and shares take in part of that weight."]}, "run_times": {"this_property": ["Our DFT code, r²SCAN single point with density of states (16 atoms, 75 k-points, 726-point k-mesh for the density of states): 15 s on 16 vCPUs (Intel Xeon)."]}}